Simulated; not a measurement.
{"formula": "Tl2Cu2SnBr6", "space_group": "C2/m", "property": "refractive index and optical absorption", "method": {"name": "r²SCAN+rVV10 by independent particles, moved to HSE06's gap, without excitons, local fields, phonons or spin–orbit coupling", "program": "dft", "known_error": "In our tests on 54 crystals with direct gaps over 1.2 eV, it missed the refractive index measured below the gap by 3% on average, while Abbe numbers were about a quarter too high, and absorption near the edge was often only half the measured."}, "notes": ["If p, d or f levels of Tl form a band edge, spin–orbit coupling mixes them, which can shrink the spread between polarisations.", "The onsets share the error of HSE06's gap. In our tests on 80 compounds of Cu or Ag, HSE06 missed the measured gap by 0.35 eV on average, and was usually too narrow.", "In our tests on five halides of Tl or Pb, HSE06's gap with the coupling was 0.4 to 1.0 eV narrower than the measured one.", "Coordinates of k are in the reciprocal axes of the conventional cell.", "The remaining notes are on the crystal's structure and ground state.", "r²SCAN binds monovalent Cu in halides too weakly against divalent Cu and the metal, by 0.3 to 0.5 eV for each Cu atom in our tests against measurement. So it makes the real CuCl, CuBr and CuI unstable, and halides with less Cu too stable.", "r²SCAN+rVV10 puts Cu's and Ag's filled d levels too high, so such a compound's gap is typically 1 to 2 eV too narrow, and can close."], "caution": "Some of these results are doubtful; see the notes after them.", "values": {"refractive_index_at_long_wavelengths": 2.24, "electronic_permittivity": 5.01, "refractive_index_at_589_nm": 2.42, "refractive_index_at_589_nm_by_polarisation": {"along c": 2.37, "along b": 2.37, "perpendicular to the bc plane": 2.51}, "birefringence_at_long_wavelengths": 0.087, "birefringence_at_589_nm": 0.137, "abbe_number": null, "onset_of_direct_absorption_at_1_per_μm_eV": 2.57, "onset_above_band_gap_eV": 0.11, "onset_of_direct_absorption_at_10_per_μm_eV": 3.07, "direct_absorption_at_589_nm_per_μm": 0, "efficiency_of_an_ideal_solar_cell_0.5_μm_thick_by_direct_absorption_percent": 10.1}, "structure": {"cell": {"a": 13.48, "b": 7.68, "c": 7.795, "beta": 122.07}, "sites": [["Tl", "4i", 0.244, 0, 0.7173], ["Cu", "4i", 0.4542, 0, 0.3073], ["Sn", "2a", 0, 0, 0], ["Br", "4i", 0.2497, 0, 0.1464], ["Br", "8j", 0.0638, 0.2519, 0.328]], "relaxed_in": "r²SCAN+rVV10", "starting_structure": "a calculated one from the Alexandria database"}, "ground_state": {"method": "r²SCAN+rVV10", "program": "dft", "energy_above_hull_meV_per_atom": 98, "magnetic_order": "none"}, "notes_on_the_results": {"notes": ["Every transition is moved up by 0.80 eV, which makes the least direct gap 2.56 eV, as in HSE06. The band gap in HSE06 is 2.46 eV, and without phonons nothing is absorbed between the two.", "The transition across r²SCAN+rVV10's least direct gap, at a point near k = (0, 0.02, 0.5), is allowed: its Kane energy 2|p|²/m is 1.10 eV, as a mean over polarisations.", "Some polarisation reaches 1 per μm at 2.56 eV, and at 2.94 eV all of them do, a spread of 0.38 eV. The first polarisation lies at 53° from c and the last at 28° from c, 82° apart.", "Up to 10 eV, the mean ε₂, smoothed by 0.1 eV, has peaks of 4.6 at 3.6 eV and 7.2 at 7.1 eV.", "The mean index rises by 0.2453 from 656 to 486 nm, for an Abbe number of 5.8, which doesn't count, since the crystal absorbs at or near those wavelengths.", "Sunlight (AM1.5G) offers 6.7 mA/cm² above the band gap of 2.46 eV, of which a film 500 nm thick on a mirror, with no reflection at its front, absorbs 5.1 by direct transitions. With only the radiative loss of a perfect absorber with that gap, a film's efficiency would be 10.1%.", "Spin–orbit coupling, which is left out, narrows the least direct gap by 0.06 eV, and may move the onsets by as much."]}, "run_times": {"this_property": ["HSE06 single point with band energies (11 atoms, 3×3×3 k-mesh, bands at 8 k-points): 12 s on 16 vCPUs (AMD EPYC).", "r²SCAN+rVV10 single point with independent-particle optics (11 atoms, 48 k-points, 120 bands, k·p interpolation between the k-points): 32 s on 4 vCPUs (AMD EPYC).", "r²SCAN+rVV10 single point with independent-particle optics (11 atoms, 48 k-points, 1 k-point for the optics, 22 empty bands): 20 s on 4 vCPUs (AMD EPYC).", "Together these used 6.7 vCPU-minutes."]}}